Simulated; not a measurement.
{"film": "amorphous InGaZnO₄ of low density (5.24 g/cm³)", "defect": "an oxygen vacancy", "method": "Plane-wave PAW DFT in VASP 6.6.1, with the potentials In_d, Ga_d_GW, Zn, O and H, at 450 eV, in a periodic amorphous cell of about 72 metal atoms, made self-consistent at the one k-point (¼, ¼, ¼). Each run begins with a rough one in PBEsol, which in a charged cell gives a BRMIX warning, as it starts from neutral atoms. Every run is a single point at a structure that r²SCAN relaxed in our DFT code, in a cell that a learned potential had quenched. A defect's structure is a minimum from a search about one site. It needn't be the lowest there, nor its charge the stable one. The cell has one defect for about 100 O, and a uniform background cancels any charge. Its O are matched to the perfect film's by the least movement, which also names any vacant site, and a distance from the defect is from the nearest of that site and its H. The O K edge is the absorption of X-rays by one O's 1s electron, in the dipole approximation, as the mean of three polarisations. The cell is made self-consistent, without spin, with a whole 1s electron or half of one taken from that O and from the cell, in the meta-GGA r²SCAN or LAK. With that density held, the empty levels are found at four special k-points. A line's energy is its level, plus the cost in total energy of the whole hole in the same functional, plus one constant for each method, which puts crystalline ZnO's highest peak at 537.6 eV, the median of seven published spectra, which span 1.1 eV. Lines are Gaussians, 1 eV wide at half height, and there are no vibrations or excitations of a second electron. Everything is for 528 to 548 eV. The edge is where the cross-section first reaches 0.25 Mb, the mean energy is weighted by it, and a peak is a maximum that stands out by 3% of the highest. An initial-state shift is the depth of r²SCAN's 1s level with no hole, less the mean in the perfect cell. For that, the levels of the half of the atoms that lie furthest from the defect are aligned with the perfect cell's. The O is the hydroxyl's, or at a vacancy the one within 4 Å whose level the vacancy changes most, up or down. It's compared with the O at the same site of the perfect film. A film's spectrum would be the mean over all its O. In, Ga and Zn count as bonded to O within 2.65, 2.35 and 2.5 Å, and to H within 2.45, 2.2 and 2.25, and H to O within 1.3.", "film's_making": "The film is modelled by 8 cubic, periodic and stoichiometric cells of 168 atoms, with no surface and no hydrogen of their own. A learned potential cooled each from a melt, at 10 K/ps from 1,900 to 700 K, in a swollen box that it then released, which left it less dense, with wider voids. r²SCAN relaxed the cells to zero pressure, though a cube keeps a shear stress of about 1 GPa, and aged them: it put a vacancy (neutral, and +2) or a proton at each O, or a hydride beside each metal atom, relaxed, undid that and relaxed again, and kept any form that was over 0.04 eV lower with no O–O or metal–metal bond. A wider search can still find lower ones. A sputtered or ALD film isn't made so, and its structure may differ.", "known_errors": "At three sites in r²SCAN with a whole hole, a 3×3×3 mesh in place of the four k-points changed the cross-section by 1% on average, and moved the edge and peaks by at most 0.1 eV, though a faint peak can come or go. No larger cell was tried, and no second code has repeated a spectrum.", "lab_check": "Six measured peaks of crystalline β-Ga₂O₃, In₂O₃ and Mg(OH)₂ were compared with our nearest ones. On the scale that we had fixed beforehand, from the highest peaks of ZnO and MgO, r²SCAN's with a whole hole were 1.0 eV off on average, or 30% of the peaks' spacing, which misses our bar of 15%. That matched different peaks of MgO, so after seeing the spectra we set the scale here on ZnO alone. On it the miss is 0.5 eV (15%) with a whole hole in either functional, which is no fresh test. Half a hole does as well on the oxides, but gives no separate first peak in the hydroxide. The heights weren't checked, and we found no measured spectrum of a film like these or of a defect.", "series": "O K edges: oxygen vacancies in amorphous InGaZnO₄ of low density (5.24 g/cm³)", "cell": {"name": "cell 7, site 77", "atoms_with_no_defect": "In24 Ga24 Zn24 O96", "side_Å": 13.43, "film's_density_g/cm³": 5.24}, "charge": "0", "metals_about_the_vacant_site_in_the_perfect_film": "InGaZn", "atoms_within_4_Å_of_the_defect_or_described_below,_by_their_numbers_in_this_cell,_xyz_in_Å": "the vacant site: 0.00 0.00 0.00; In 6: -0.32 1.34 -0.29; Ga 36: 1.08 -0.92 -0.02; Zn 57: -1.17 -1.86 -1.38; O 103: 1.05 -1.98 1.49; O 119: 0.58 -2.50 -0.97; O 97: 2.80 -0.31 -0.58; O 118: -0.75 2.61 1.29; O 146: 0.86 2.12 -2.01; O 83: -1.40 -0.60 -2.74; O 126: -1.92 2.04 -1.48; Zn 63: -0.87 1.31 -3.00; Zn 55: 2.76 1.63 -1.38; O 157: -2.59 -2.36 -0.26; O 94: -0.68 0.03 3.47; O 132: 2.03 0.71 2.85; Zn 50: 3.25 0.79 1.38; O 72: 2.73 2.42 0.46; In 18: 1.19 -1.10 3.35; Zn 60: -0.52 1.92 3.17; O 147: -3.56 0.63 1.09; Zn 71: 0.49 -3.70 0.75", "O": "atom 119", "is": "the most changed O within 4 Å", "neighbours_(and_how_many_O_each_metal_has)": "Zn at 1.91 Å (3 O), Ga at 1.91 Å (3 O), Zn at 1.92 Å (4 O), Zn at 2.11 Å (4 O)", "from_the_defect_Å": 2.74, "in_the_perfect_film": "Zn at 1.90 Å (4 O), Ga at 1.92 Å (4 O), Zn at 2.02 Å (4 O), Zn at 2.04 Å (4 O)", "moved_from_there_Å": 0.11, "initial-state_shift_in_r²SCAN_eV": 0.64, "of_which_the_change_from_the_perfect_film_eV": 0.53, "absorption_in_the_perfect_film": {"cross-section_in_Mb_at_every_0.5_eV_from_528_eV": {"r²SCAN, whole hole": "0.00 0.00 0.00 0.00 0.00 0.00 0.01 0.04 0.10 0.20 0.32 0.53 0.82 1.06 1.17 1.22 1.18 1.10 1.05 0.97 0.74 0.58 0.55 0.55 0.51 0.47 0.49 0.49 0.46 0.46 0.45 0.41 0.38 0.39 0.40 0.38 0.33 0.29 0.29 0.31 0.33", "r²SCAN, half a hole": "0.00 0.00 0.00 0.00 0.00 0.01 0.03 0.08 0.13 0.20 0.29 0.43 0.62 0.85 1.01 1.09 1.18 1.24 1.32 1.37 1.11 0.83 0.71 0.68 0.65 0.65 0.64 0.63 0.62 0.58 0.53 0.50 0.52 0.54 0.51 0.45 0.37 0.34 0.35 0.37 0.38", "LAK, whole hole": "0.00 0.00 0.00 0.00 0.00 0.00 0.01 0.05 0.13 0.23 0.37 0.61 0.88 1.03 1.09 1.12 1.13 1.08 1.01 0.87 0.65 0.54 0.54 0.55 0.50 0.47 0.48 0.47 0.45 0.44 0.43 0.40 0.38 0.39 0.39 0.35 0.31 0.28 0.29 0.31 0.33"}, "peaks_in_eV_(and_Mb)": {"r²SCAN, whole hole": "535.5 (1.22)", "r²SCAN, half a hole": "537.3 (1.39)", "LAK, whole hole": "535.8 (1.13)"}, "edge_eV": {"r²SCAN, whole hole": 532.74, "r²SCAN, half a hole": 532.81, "LAK, whole hole": 532.6}, "mean_energy_eV": {"r²SCAN, whole hole": 538.71, "r²SCAN, half a hole": 539.12, "LAK, whole hole": 538.64}}, "absorption_with_the_defect": {"cross-section_in_Mb_at_every_0.5_eV_from_528_eV": {"r²SCAN, whole hole": "0.00 0.00 0.00 0.00 0.00 0.00 0.01 0.03 0.14 0.33 0.52 0.74 0.93 1.00 1.04 1.02 0.90 0.83 0.90 0.90 0.77 0.62 0.53 0.45 0.42 0.44 0.48 0.54 0.55 0.52 0.47 0.42 0.39 0.38 0.42 0.42 0.38 0.35 0.33 0.34 0.36", "r²SCAN, half a hole": "0.00 0.00 0.00 0.00 0.00 0.01 0.03 0.08 0.20 0.33 0.50 0.69 0.84 0.97 1.03 0.98 0.93 1.01 1.14 1.16 1.03 0.84 0.67 0.55 0.52 0.54 0.62 0.67 0.68 0.62 0.55 0.50 0.47 0.51 0.53 0.49 0.43 0.38 0.38 0.40 0.42", "LAK, whole hole": "0.00 0.00 0.00 0.00 0.00 0.00 0.01 0.05 0.18 0.37 0.57 0.81 0.94 0.95 0.99 0.96 0.84 0.81 0.86 0.82 0.70 0.58 0.49 0.43 0.42 0.44 0.49 0.53 0.52 0.50 0.45 0.40 0.37 0.38 0.41 0.39 0.36 0.33 0.32 0.33 0.36"}, "peaks_in_eV_(and_Mb)": {"r²SCAN, whole hole": "535.2 (1.04), 537.2 (0.92), 541.8 (0.55), 545.2 (0.43)", "r²SCAN, half a hole": "534.9 (1.03), 537.3 (1.17), 541.8 (0.68), 544.9 (0.53)", "LAK, whole hole": "535.1 (0.99), 537.1 (0.86), 541.6 (0.53), 545.0 (0.41)"}, "edge_eV": {"r²SCAN, whole hole": 532.3, "r²SCAN, half a hole": 532.21, "LAK, whole hole": 532.18}, "mean_energy_eV": {"r²SCAN, whole hole": 538.8, "r²SCAN, half a hole": 539.05, "LAK, whole hole": 538.72}}, "change_from_the_perfect_film_eV": {"edge": {"r²SCAN, whole hole": -0.44, "r²SCAN, half a hole": -0.6, "LAK, whole hole": -0.41}, "mean energy": {"r²SCAN, whole hole": 0.09, "r²SCAN, half a hole": -0.07, "LAK, whole hole": 0.08}}, "run_times": ["r²SCAN ground state, with core levels and field gradients, in VASP, 2 runs (167 to 168 atoms): 501 to 525 s each on 16 vCPUs (AMD EPYC).", "r²SCAN single point with a core hole, and its absorption at that density, in VASP, 2 runs (167 to 168 atoms): 1,678 to 3,009 s each on 16 vCPUs (AMD EPYC).", "r²SCAN single point with half a core hole, and its absorption at that density, in VASP, 2 runs (167 to 168 atoms): 1,738 to 2,576 s each on 16 vCPUs (Intel Xeon).", "LAK single point with a core hole, and its absorption at that density, in VASP, 2 runs (167 to 168 atoms): 2,663 to 3,702 s each on 16 vCPUs (AMD EPYC).", "LAK ground state, with core levels and field gradients, in VASP, 2 runs (167 to 168 atoms): 801 to 810 s each on 16 vCPUs (AMD EPYC)."]}